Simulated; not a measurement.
{"formula": "Ti4BBi", "space_group": "P2_1/m", "property": "magnetic ground state among collinear orders", "method": {"name": "r²SCAN", "program": "dft", "known_error": "On metals with no moment on V to Ni or in an f shell in our tests, it told rightly whether a magnet has a net moment or is an antiferromagnet in 4 of 7, gave moments to 7 of 18 that have no magnetic order, and made weak magnets' moments several times too large. Its competing phases and elements may have used any of our builds. Put on one zero, their energies agreed within 0.13 meV per atom in nine of ten, but about one magnetic run in fifty ended in another state."}, "notes": ["The moments are spins alone, and a site's is that within a sphere whose radius is about 0.4 of its atom's shortest bond.", "A label such as Ti2 counts that element's sites, in the structure's order.", "The values with spin–orbit coupling rest on a further run, with no atom moved and the spins started along c. All the others leave it out.", "r²SCAN can give a metal moments that are too large, or that the real one lacks, and can choose the wrong order."], "caution": "Some of these results are doubtful; see the notes after them.", "structure": {"cell": {"a": 4.807, "b": 5.613, "c": 7.436, "beta": 100.72}, "sites": [["Ti", "2e", 0.1279, 0.25, 0.0417], ["Ti", "2e", 0.8137, 0.25, 0.6958], ["Ti", "4f", 0.3303, 0.5039, 0.7802], ["B", "2e", 0.6327, 0.25, 0.9673], ["Bi", "2e", 0.2321, 0.25, 0.4253]], "relaxed_in": "r²SCAN", "starting_structure": "a calculated one from the Alexandria database"}, "values": {"magnetic_order": "antiferromagnetic", "kind_of_order_is_decided_in_this_method": true, "net_moment_μB_per_formula_unit": 0.0, "site_moments_μB": {"Ti2": [0.58, -0.58], "Ti3": [0.24, -0.24], "B": [0.04, -0.04]}, "with_spin_orbit": {"sizes_of_spin_moments_μB": {"Ti": {"from": 0.02, "to": 0.59}}}, "without_it_on_the_same_k_points": {"sizes_of_spin_moments_μB": {"Ti": {"from": 0.02, "to": 0.58}}}, "list_of_orders": [{"order": "the ground state's order (spins opposed in all of the Ti2–Ti3 pairs at 3.74 Å and all of the Ti2–Ti2 pairs at 4.64 Å)", "energy_meV_per_magnetic_atom": -12.3}, {"order": "spins opposed in all of the Ti1–Ti2 pairs at 2.74 Å, none of the Ti1–Ti3 pairs at 3.02 Å, all of the Ti2–Ti3 pairs at 3.74 Å and none of the Ti2–Ti2 pairs at 4.64 Å", "energy_meV_per_magnetic_atom": -1.4}, {"order": "parallel spins", "energy_meV_per_magnetic_atom": 0}]}, "ground_state": {"method": "r²SCAN", "program": "dft", "energy_above_hull_meV_per_atom": 104}, "notes_on_the_results": {"notes": ["By their coarse meshes of k-points, the list's energies can be several meV off.", "Spins are opposed in all of the Ti2–Ti2 pairs at 4.64 Å and in all at 4.71 Å. The spins form (001) layers 2.9 to 4.4 Å apart, two up and two down.", "This is the lowest state found from 26 collinear starts. The list's distances and energies, per magnetic atom, are from rougher runs with fewer k-points, on the structure relaxed from parallel spins. With the two compared states relaxed and with the full k-points, this state lies 13.4 meV per magnetic atom below parallel spins. The list leaves out further states, from +1.6 up. The atoms that count as magnetic here are 1/4 of the Ti."]}}